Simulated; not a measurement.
{"formula": "La2Co2SiC", "space_group": "Immm", "property": "orbital make-up of the electronic states", "method": {"name": "r²SCAN, with Löwdin's projections of the states", "program": "our DFT code", "known_error": "In our tests on 61 crystals, our DFT code and VASP agreed within 0.05 eV on a centre and 1 point on a share nine times in ten, but another choice of orbitals often changes a share by 10 to 60% of itself, and typically moves a centre by 0.1 eV, or by 0.3 for an early metal's d and 0.7 for a metal's p."}, "notes": ["Our DFT code projects the states on free atoms' orbitals, made orthogonal by Löwdin's method, and our own script averages over energy, so counts and shares are approximate.", "A shell's centre is the mean energy of the middle 80% of its filled states, over all its element's atoms, and its marks are the means around their 10% and 90% points. Its count includes its share of the bonds, so a formally empty shell has one too.", "Energies are from the Fermi level, and states are counted down to −12 eV, or −17 for La 5d, Si 3p and C 2p. A shell may have gaps between its marks, so its centre is a mean and needn't be a level. Weight in a distant band can pull a mark far out, and the centre too.", "Densities of states are of both spins, and are converged to about 5%, except beside narrow peaks and in dips. Those at the Fermi level are averaged over about 0.1 eV, so beside a steep edge they take in its tail.", "The rest of the states lies in shells that aren't named, such as most elements' outer s, or in no orbital, as between the atoms. Most metals' empty p shells aren't projected on, so their neighbours' counts and shares take in part of that weight.", "The d shell of La is wide enough to take in part of the neighbours' states, so its weight in the filled states and at the Fermi level can be too high.", "The f shell of La is empty in the free atom, so its count is mixed in from other states, and its weight in the filled states and at the Fermi level depends much on the projection.", "The remaining notes are on the crystal's structure and ground state.", "r²SCAN puts the magnetic metals Cr, Fe and Co too low in energy beside many of their compounds, so one that has been made can seem unstable, most of all where that element is among its competing phases.", "r²SCAN can give a metal moments that are too large, or that the real one lacks, and can choose the wrong order."], "structure": {"cell": {"a": 4.019, "b": 5.975, "c": 9.189}, "sites": [["La", "4i", 0, 0, 0.3102], ["Co", "4g", 0, 0.2035, 0], ["Si", "2b", 0, 0.5, 0.5], ["C", "2d", 0.5, 0, 0.5]], "relaxed_in": "r²SCAN", "starting_structure": "a guess, made by putting other elements into another crystal's structure, and relaxing or resizing it with learned potentials"}, "values": {"filled_shells": {"La 5d": {"electrons_per_atom": 2.1, "centre_eV": -2.53, "lower_mark_eV": null, "upper_mark_eV": -0.4}, "La 4f": {"electrons_per_atom": 0.2, "centre_eV": -2.04, "lower_mark_eV": -5.5, "upper_mark_eV": -0.3}, "Co 3d": {"electrons_per_atom": 7.8, "centre_eV": -2.25, "lower_mark_eV": -4.3, "upper_mark_eV": -1.0}, "Si 3p": {"electrons_per_atom": 3.1, "centre_eV": -2.98, "lower_mark_eV": -4.7, "upper_mark_eV": -0.8}, "C 2p": {"electrons_per_atom": 3.2, "centre_eV": -3.77, "lower_mark_eV": -5.2, "upper_mark_eV": -1.4}}, "states_at_the_fermi_level_per_eV_per_atom": 0.56, "mean_states_per_eV_per_atom_in_ranges_from_the_fermi_level": {"−1.5 to 0 eV": 0.74, "−0.3 to 0 eV": 0.58, "0 to 0.3 eV": 0.85, "0 to 1.5 eV": 0.79}, "shares_at_the_fermi_level_percent": {"Co 3d": 39, "La 5d": 35, "Si 3p": 9, "C 2p": 6, "La 4f": 4, "the rest": 7}, "states_at_the_fermi_level_per_eV_per_atom_of_its_element": {"La 5d": 0.59, "La 4f": 0.063, "Co 3d": 0.66, "Si 3p": 0.32, "C 2p": 0.2}}, "ground_state": {"method": "r²SCAN", "program": "our DFT code", "energy_above_hull_meV_per_atom": 6, "magnetic_order": "antiferromagnetic"}, "notes_on_the_results": {"notes": ["Part of La 5d lies far down, among the s bands, which pull its lower mark down to −7.6 eV, so that isn't given as a value.", "Within 1.5 eV of the Fermi level the density of states, per eV and atom and averaged over about 0.1 eV, is highest (1.38) at −1.20 eV. It stays above half of that from −2.43 to −1.02 eV, which reaches beyond those 1.5 eV. Within 1.5 eV of the Fermi level it is lowest (0.39) at +1.10 eV."]}, "run_times": {"this_property": ["Our DFT code, r²SCAN single point with density of states (12 atoms, 294 k-points, 1,440-point k-mesh for the density of states, spin-polarised): 2.2 min on 16 vCPUs (AMD EPYC)."]}}